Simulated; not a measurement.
{"formula": "Ti2Ru3As2", "space_group": "R3m", "property": "point defect", "of": {"defect": "Ru vacancy", "site": ["Ru", "3a", 0, 0, 0.8719]}, "method": {"name": "r²SCAN supercell at one k-point, searched from several starting structures in PBEsol, corrected for its size, and set against HSE06's band edges", "program": "VASP 6.6.1, with our DFT code for the band edges and the permittivity, and pydefect 0.10.1 for the correction"}, "caution": "Some of these results are doubtful; see the notes after them.", "values": {"host_band_gap_eV": 0.89, "stable_charges": [-1, -2], "further_charges_may_be_stable": true, "transition_levels": [{"charges": "-1/-2", "above_valence_band_eV": null, "below_conduction_band_eV": null}], "formation_energy_with_fermi_level_at_valence_band_top_eV": {"-1": null, "-2": 0.62}, "formation_energy_with_fermi_level_in_mid_gap_eV": -0.27, "growth_for_these_energies": {"favours_the_defect": "most", "chemical_potentials_from_elements_at_0_K_eV": {"Ru": 0.0}, "in_equilibrium_with": ["the phases into which the crystal would decompose, in its place", "elemental Ru"]}}, "structure": {"cell": {"a": 4.211, "c": 20.565}, "sites": [["Ti", "3a", 0, 0, 0], ["Ti", "3a", 0, 0, 0.4889], ["Ru", "3a", 0, 0, 0.1227], ["Ru", "3a", 0, 0, 0.6173], ["Ru", "3a", 0, 0, 0.8719], ["As", "3a", 0, 0, 0.2523], ["As", "3a", 0, 0, 0.7403]], "relaxed_in": "r²SCAN", "starting_structure": "a calculated one from the Open Quantum Materials Database"}, "ground_state": {"method": "r²SCAN", "program": "our DFT code", "energy_above_hull_meV_per_atom": 29, "magnetic_order": "none"}, "notes_on_the_results": {"notes": ["Charges from +2 to −2 were calculated, in a supercell of 77 atoms whose images lie 11.1 Å apart. There, at one mean-value k-point, away from Γ, VASP relaxed ten defect structures with PBEsol, and then, with r²SCAN, the best at each charge that the defect held. A relaxation stops, often at its first step in the second functional, once it is predicted to gain under 4 meV more in the first or 8 meV in the second, and that gain is counted. One that runs out of steps may have up to 50 meV left. The size correction (after Kumagai and Oba) uses a static permittivity of 49 to 54 by axis. Of three sites it is on the one that is lowest at a charge of 0, by 0.45 and 1.41 eV in PBEsol. Its other charges were started only there, and on another site its levels may differ.", "Aligned by the mean electrostatic potential, HSE06's valence-band top lies 0.17 eV below r²SCAN's, and its conduction-band bottom 0.15 eV above r²SCAN's, whose gap is 0.56 eV with the supercell's settings. Unless it is said below, a deep level stays put while those edges move, so its depth changes by that edge's shift.", "The level (−1/−2) isn't settled: at a charge of −1, its hole might trap itself in so polar a crystal, and no distortion that would trap it was calculated. It isn't known whether the defect can turn positive.", "At a charge of −2, its 4 nearest As (at first 2.62 to 2.71 Å away) move about 0.1 Å inwards, its 4 nearest Ti (at first 2.64 Å away) move about 0.1 Å inwards, and its 6 nearest Ru (at first 2.92 to 2.97 Å away) move about 0.05 Å outwards.", "These energies put the crystal 29 meV per atom above its competing phases of other formulas, which is within the functional's error, so it is taken as level with them, which narrows the chemical potentials' range or fixes them.", "These further numbers aren't settled. With a calculated band mass of 0.48 free-electron masses, a hydrogen-like model would bind the hole at a charge of −1 by under 0.01 eV.", "Whether a charge more positive than −1 is stable isn't known, since that turns on an energy that this method can't give.", "These numbers aren't settled, and are only for information. With the Fermi level at the valence-band top, the formation energy came out at 0.61 eV or less at a charge of 0 and 0.61 eV or less at −1. A bound isn't a run's energy, but that of the next charge with a weakly bound carrier added.", "With the Fermi level less than 0.58 eV below the conduction-band bottom its energy is below zero, so it would form until it had pushed the Fermi level back.", "The remaining notes are on the crystal's structure and ground state.", "At its size, the gap in r²SCAN is typically 20 to 40% too narrow, by our tests, and can be under half the real one."], "on_the_method": {"known_error": "This sort of defect wasn't checked systematically, but donors' levels deeper than 0.1 eV were 0.4 eV from measured ones on average, and anion vacancies' 0.6 eV; formation energies were 0.5 eV off for Schottky and Frenkel pairs, nearly all in halides, and a like calculation of neutral oxygen vacancies was 0.8 eV off."}}, "run_times": {"this_property": ["Our DFT code, r²SCAN single point (7 atoms, 108 k-points): 7 s on 4 vCPUs (Intel Xeon).", "Our DFT code, HSE06 single point with band energies (7 atoms, 196 k-points, bands at 2 k-points): 60 s on 16 vCPUs (Intel Xeon).", "Our DFT code, r²SCAN single point with band energies (7 atoms, 196 k-points, bands at 4 k-points): 10 s on 4 vCPUs (Intel Xeon).", "Our DFT code, r²SCAN DFPT Γ-point phonons, permittivity and Born charges with their ground state (7 atoms, 392 k-points, further k-points of its own for the field's response): 32 s on 16 vCPUs (AMD EPYC).", "pydefect, finite-size charge corrections, 7 runs: 2 to 3 s each on 4 vCPUs (AMD EPYC), summing to 18 s.", "Its runs, timed or not, include those on the perfect crystal, and any on an element, but not those behind its hull of competing phases."]}}